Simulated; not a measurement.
{"material": "I4/mmm In(101) on P6₃/mmc Dy(0001)", "family": "joints between two conductors", "design": {"substrate": "Dy", "film": "In", "fit": 1}, "method": "One abrupt interface between two stoichiometric slabs in vacuum, at 0 K, with the film strained to the substrate. Indices are on the axes of each space group's standard setting. Each crystal was relaxed beforehand in r²SCAN+rVV10 in VASP. The learned potential PET-MAD ranked its faces and endings, and with D3 chose the arrangement, and but for magnetic metals and some other magnets set the film's thinning and inner displacements and each slab's far face, which DFT holds as they are. r²SCAN+rVV10 in our DFT code (PAW, 480 eV, dipole correction) relaxed up to 6 Å on each side of the interface, and the same atoms of each slab alone, for up to three pairs of endings. The values are those of the pair with the highest work of separation less the cost of its two cuts, which is the potential's less what the bare slabs gain in DFT.", "check_against_measurements": {"summary": "The works were compared with published values for 30 pairs. The 6 pairs of solid elements, whose values rest on estimated surface energies, were 0.27 J/m² off (root mean square), but the 24 of a metal on a carbide, nitride or boride, mostly measured as liquid drops and then raised by 28% (the median by which the solid metals' calculated surface energies exceed their liquids' measured surface tensions), were 1.3 J/m² too high on average, and their differences hardly beat predicting none (1.15 against 1.26 J/m²). The work functions of 41 faces, nearly all of elements, were 0.31 eV off, and 0.11 eV too low on average. Works between other compounds, and the distance, are unchecked. About a fifth of the library was added after this comparison: most of its magnets, ordered alloys and semimetals, every crystal of over 24 atoms, and those with Pr, Nd or a noble gas.", "properties": {"work of separation": {"bar": "missed, with an error in a change of 1.18 J/m², against a bar of 0.45 and 1.44 for predicting no change", "least_change_taken_as_resolved": "1.45 J/m²"}, "contact potential": {"bar": "missed, with an error in a change of 0.41 eV, against a bar of 0.30 and 0.82 for predicting no change", "least_change_taken_as_resolved": "0.45 eV"}}}, "warnings": ["The 4f electrons of Dy are held in the core, as for a trivalent atom, by pslibrary's PAW files with an added f projector that was set by agreement with VASP.", "Nothing tests how far the two crystals would react in time, or whether this interface could be grown. Other faces, endings or oxygen contents can give very different values."], "caution": "Some of these results are doubtful; see the notes after them.", "substrate": {"formula": "Dy", "space_group": "P6_3/mmc", "face": "(0001)", "cells_in_the_ending": 1, "outer_planes_before_relaxing": "Dy, Dy at 2.8 Å", "bare_work_function_eV": 3.35}, "film": {"formula": "In", "space_group": "I4/mmm", "face": "(101)", "cells_in_the_ending": 1, "outer_planes_before_relaxing": "In, In at 2.7 Å", "note": "The lattice lengths are the unstrained crystal's, and the bare levels the strained film's.", "bare_work_function_eV": 3.92}, "fit": "9 cells of In(101) on 7 of Dy(0001), with [1-1-1] along [5-4-10], in 79.4 Å² and 80 atoms; the film is strained by −3.5% and −4.1% in the plane and +5.9% along its normal", "values": {"work_of_separation_J_per_m2": 2.37, "shortest_distance_across_A": 3.13, "contact_potential_eV": 0.57}, "standard_errors": {}, "definitions": {"work_of_separation_J_per_m2": "The energy to part the interface into two relaxed slabs, with the film still strained.", "shortest_distance_across_A": "The shortest distance between an atom of the substrate and one of the film.", "contact_potential_eV": "The film's work function less the substrate's, on the bare faces that join."}, "search": ["the learned potential PET-MAD, with D3's dispersion, relaxed 32 placings, and has a work of separation of 2.25 J/m² for this one", "Dy ends, before relaxing and in one cell of its face, in Dy, Dy at 2.8 Å", "the potential has no spin, and was given Y in place of Dy"], "other_endings": [], "bonding": "shortest distance across 3.13 Å (In–Dy, the film's atom first); contacts within 1.17 times their covalent radii and 0.7 Å of both atoms' shortest: In–Dy 34.0 per nm² at 3.13–3.63 Å", "structure": {"cell_A": [[-1.81, 9.405, 0.0], [-7.24, -6.27, 0.0], [0.0, 0.0, 38.4]], "symbols": "Dy Dy Dy Dy Dy Dy Dy Dy Dy Dy Dy Dy Dy Dy Dy Dy Dy Dy Dy Dy Dy Dy Dy Dy Dy Dy Dy Dy Dy Dy Dy Dy Dy Dy Dy In In In In In In In In In In In In In In In In In In In In In In In In In In In In In In In In In In In In In In In In In In In In In", "substrate_atoms": 35, "positions_from_the_learned_potential_A": [[-3.62, -2.1, 6.62], [-5.43, -1.05, 9.36], [-3.62, -2.09, 12.22], [-5.48, -1.0, 15.05], [-3.62, -2.09, 17.6], [-5.43, 1.03, 6.62], [-7.24, 2.09, 9.36], [-5.43, 1.04, 12.22], [-7.24, 2.09, 15.06], [-5.34, 1.18, 17.9], [-1.81, 1.03, 6.62], [-3.62, 2.09, 9.36], [-1.81, 1.04, 12.22], [-3.58, 2.08, 15.14], [-1.82, 0.86, 18.14], [-3.62, 4.17, 6.62], [-5.43, 5.22, 9.36], [-3.62, 4.18, 12.22], [-5.44, 5.16, 15.05], [-3.78, 4.28, 18.14], [-7.24, 4.17, 6.62], [-7.24, -4.18, 9.36], [-7.24, 4.18, 12.22], [-7.25, -4.14, 15.14], [-7.4, 4.19, 17.9], [-7.24, -2.1, 6.62], [-1.81, 5.22, 9.36], [-7.24, -2.09, 12.22], [-1.84, 5.2, 15.14], [-7.07, -2.0, 18.15], [-1.81, 7.3, 6.62], [-1.81, -1.05, 9.36], [-1.81, 7.31, 12.22], [-1.75, -1.02, 15.05], [-1.73, 7.18, 17.9], [-6.06, 5.66, 31.78], [-4.24, 5.99, 28.96], [-3.63, -2.03, 26.15], [-5.93, 5.57, 23.24], [-5.93, 3.25, 20.53], [-4.85, -0.61, 31.78], [-3.04, -0.28, 28.96], [-4.23, 1.11, 26.15], [-4.82, -0.71, 23.24], [-4.73, -3.35, 20.29], [-5.46, 2.52, 31.78], [-3.64, 2.86, 28.96], [-4.84, 4.24, 26.15], [-5.36, 2.43, 23.38], [-6.89, 0.38, 20.53], [-3.65, 7.75, 31.78], [-1.83, 8.08, 28.96], [-1.22, 0.06, 26.15], [-3.58, 7.76, 23.24], [-3.78, 6.98, 20.29], [-2.44, 1.48, 31.78], [-0.62, 1.81, 28.96], [-1.82, 3.2, 26.15], [-2.38, 1.41, 23.42], [-4.15, -0.49, 20.28], [-3.04, 4.61, 31.78], [-1.23, 4.95, 28.96], [-2.42, 6.33, 26.15], [-2.99, 4.6, 23.43], [-3.27, 2.24, 20.66], [-8.47, 3.57, 31.78], [-6.66, 3.9, 28.96], [-6.04, -4.12, 26.15], [-8.38, 3.53, 23.38], [-8.89, 2.65, 20.53], [-7.27, -2.7, 31.78], [-5.45, -2.37, 28.96], [-6.65, -0.98, 26.15], [-7.14, -2.77, 23.41], [-7.54, -3.95, 20.66], [-7.87, 0.43, 31.78], [-6.05, 0.77, 28.96], [-7.25, 2.15, 26.15], [-7.83, 0.36, 23.39], [-1.85, 4.85, 20.65]], "relaxed_positions_A": [[-3.62, -2.1, 6.62], [-5.43, -1.05, 9.36], [-3.62, -2.09, 12.22], [-5.51, -0.99, 14.97], [-3.66, -2.1, 17.49], [-5.43, 1.03, 6.62], [-7.24, 2.09, 9.36], [-5.43, 1.04, 12.22], [-7.27, 2.11, 14.99], [-5.37, 1.16, 17.77], [-1.81, 1.03, 6.62], [-3.62, 2.09, 9.36], [-1.81, 1.04, 12.22], [-3.59, 2.08, 15.05], [-1.86, 0.85, 18.03], [-3.62, 4.17, 6.62], [-5.43, 5.22, 9.36], [-3.62, 4.18, 12.22], [-5.47, 5.16, 14.98], [-3.78, 4.27, 18.02], [-7.24, 4.17, 6.62], [-7.24, -4.18, 9.36], [-7.24, 4.18, 12.22], [-7.27, -4.12, 15.07], [-7.42, 4.17, 17.81], [-7.24, -2.1, 6.62], [-1.81, 5.22, 9.36], [-7.24, -2.09, 12.22], [-1.87, 5.2, 15.05], [-7.08, -2.0, 18.02], [-1.81, 7.3, 6.62], [-1.81, -1.05, 9.36], [-1.81, 7.31, 12.22], [-1.78, -1.02, 14.98], [-1.78, 7.18, 17.76], [-6.91, 7.0, 31.93], [-5.09, 7.34, 29.12], [-4.48, -0.68, 26.31], [-5.81, 5.48, 23.19], [-5.97, 3.19, 20.5], [-5.7, 0.73, 31.93], [-3.89, 1.07, 29.12], [-5.08, 2.45, 26.31], [-4.6, -0.81, 23.16], [-4.72, -3.4, 20.22], [-6.3, 3.87, 31.93], [-4.49, 4.2, 29.12], [-5.68, 5.59, 26.31], [-5.14, 2.32, 23.27], [-7.01, 0.38, 20.39], [-4.49, 9.09, 31.93], [-2.68, 9.43, 29.12], [-2.06, 1.41, 26.31], [-3.4, 7.68, 23.16], [-3.79, 7.04, 20.17], [-3.29, 2.82, 31.93], [-1.47, 3.16, 29.12], [-2.67, 4.54, 26.31], [-2.15, 1.33, 23.24], [-4.27, -0.53, 20.16], [-3.89, 5.96, 31.93], [-2.08, 6.29, 29.12], [-3.27, 7.68, 26.31], [-2.89, 4.56, 23.34], [-3.3, 2.17, 20.55], [-9.32, 4.91, 31.93], [-7.51, 5.25, 29.12], [-6.89, -2.77, 26.31], [-8.13, 3.34, 23.27], [-8.94, 2.7, 20.44], [-8.11, -1.36, 31.93], [-6.3, -1.02, 29.12], [-7.49, 0.36, 26.31], [-6.96, -2.89, 23.29], [-7.57, -3.91, 20.51], [-8.72, 1.78, 31.93], [-6.9, 2.11, 29.12], [-8.1, 3.5, 26.31], [-7.64, 0.19, 23.3], [-1.93, 4.84, 20.54]], "largest_force_eV_per_A": 0.025}, "notes_on_the_results": {"known_limit": "Where our DFT code holds a lanthanide's 4f shell in the core, it uses pslibrary's PAW files with an added f projector. That projector was set by agreement with VASP, so a repeat in VASP isn't wholly independent. ", "warnings": ["The joined cell has rearranged, moving an atom of In in In by 2.8 Å, and another search could end elsewhere.", "The calculated cell of In differs in shape from its measured one by over 5%, so the fit and the strains may not be the real crystal's."]}, "run_times": ["structure search with the learned potential PET-MAD and D3 (80 atoms): 79 s on 16 vCPUs (AMD EPYC).", "r²SCAN+rVV10 relaxation of a slab in our DFT code, 3 runs (35 to 80 atoms): 32 to 186 s each on 16 vCPUs (AMD EPYC).", "r²SCAN+rVV10 single point of a slab in our DFT code, 3 runs (35 to 80 atoms): 20 to 209 s each on 16 vCPUs (AMD EPYC)."]}